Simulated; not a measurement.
{"formula": "Li7Nb8O24", "space_group": "P1", "property": "relaxed structure and formation energy", "method": {"name": "r²SCAN", "program": "dft", "known_error": "On oxides and halides in our tests, it missed measured formation enthalpies by 0.07 eV per atom and volumes by 1% on average. Its competing phases and elements may have used any of our builds. Put on one zero, their energies agreed within 0.13 meV per atom in nine of ten, but about one magnetic run in fifty ended in another state."}, "notes": ["The hull is built from a list of measured and predicted phases of these elements, in the same method. Most of those were relaxed by a learned potential and then loosely by DFT, which in a few left the potential's cell as it was.", "In our tests the cohesive energies of 22 transition metals missed by 0.4 eV per atom on average, and a compound carries its elements' errors in proportion.", "A label such as Li1 counts that element's sites, in the structure's order.", "The formation energy is relative to bcc Li, bcc Nb and O₂ molecules.", "Our list of phases has no other structure of this formula, so none was compared.", "The relaxed crystal is itself among the listed phases, one from the Materials Project.", "Where the moments lie on non-metals, the gap in r²SCAN can be far narrower than a hybrid functional's.", "r²SCAN can choose the wrong magnetic order, or give one to a crystal that really has none."], "caution": "Some of these results are doubtful; see the notes after them.", "values": {"formation_energy_eV_per_atom": -2.73, "energy_above_hull_meV_per_atom": 42, "cohesive_energy_eV_per_atom": 6.08, "band_gap_eV": 1.0, "density_g_per_cm3": 4.58, "volume_Å3_per_atom": 10.94, "magnetic_order": "ferromagnetic", "kind_of_order_is_decided_in_this_method": false, "net_moment_μB_per_formula_unit": 1.0, "dimensions_of_bonding": 3, "is_polar": true, "nearest_neighbours_Å": {"Nb–O": 1.83, "Li–O": 1.98}, "neighbours": {"Li1, Li2, Li3, Li4, Li5 and Li6": "6 O at 1.98 to 2.48 Å [LiO₆ octahedron, uneven bonds, angles 67 to 115°]", "Li7": "6 O at 2.01 to 2.37 Å [LiO₆ octahedron, uneven bonds, angles 73 to 114°]", "Nb1, Nb2, Nb3, Nb5, Nb6, Nb7 and Nb8": "6 O at 1.83 to 2.19 Å [NbO₆ octahedron, uneven bonds, angles 76 to 103°]", "Nb4": "6 O (3 at 1.86 to 1.88 and 3 at 2.11 to 2.17 Å) [NbO₆ octahedron, uneven bonds, angles 68 to 101°]", "O1, O2, O10, O11, O12, O13 and O23": "2 Nb at 1.90 to 2.11 Å and 2 Li at 1.99 to 2.30 Å", "O3, O4, O18, O19 and O20": "2 Nb (1 at 1.84 to 1.88 and 1 at 2.12 to 2.19 Å) and 2 Li (1 at 2.03 to 2.08 and 1 at 2.29 to 2.48 Å)", "O5, O7, O14, O16 and O24": "2 Nb (1 at 1.83 to 1.86 and 1 at 2.07 to 2.14 Å) and 1 Li at 1.98 to 2.19 Å", "O6, O9, O15, O21 and O22": "2 Nb (1 at 1.86 to 1.89 and 1 at 2.14 to 2.19 Å) and 2 Li at 2.01 to 2.25 Å", "O8": "2 Nb at 2.07 and 2.15 Å and 1 Li at 2.10 Å", "O17": "2 Nb at 1.95 and 1.97 Å and 2 Li at 2.07 and 2.37 Å"}, "shortest_distances_of_other_pairs_Å": {"Li–Nb": 2.98, "Li–Li": 3.6, "Nb–Nb": 3.69}, "lowest_mixture_of_other_formulas": [{"formula": "LiNbO3", "space_group": "R3c", "share_of_atoms": 0.833, "formation_energy_eV_per_atom": -2.797, "structure_is_from": "the Materials Project"}, {"formula": "LiNb3O8", "space_group": "P2_1/c", "share_of_atoms": 0.154, "formation_energy_eV_per_atom": -2.864, "structure_is_from": "the Materials Project"}, {"formula": "O2", "space_group": "C2/m", "share_of_atoms": 0.013, "formation_energy_eV_per_atom": -0.028, "structure_is_from": "the Materials Project"}], "energy_above_that_mixture_meV_per_atom": 42}, "structure": {"cell": {"a": 5.183, "b": 8.87, "c": 9.72, "alpha": 107.27, "beta": 89.76, "gamma": 90.25}, "sites": [["Li", "1a", 0, 0, 0], ["Li", "1a", -0.0021, 0.2442, 0.7567], ["Li", "1a", 0.4735, 0.7455, 0.7362], ["Li", "1a", 0.4922, 0.9893, 0.4986], ["Li", "1a", 0.4891, 0.2464, 0.245], ["Li", "1a", 0.9939, 0.7473, 0.2522], ["Li", "1a", 0.9964, 0.4981, 0.49], ["Nb", "1a", 0.495, 0.106, 0.8264], ["Nb", "1a", 0.4798, 0.3493, 0.5738], ["Nb", "1a", 0.4939, 0.6035, 0.3222], ["Nb", "1a", 0.4948, 0.8585, 0.0823], ["Nb", "1a", 0.9579, 0.6057, 0.8154], ["Nb", "1a", 0.9926, 0.1098, 0.3259], ["Nb", "1a", 0.988, 0.8565, 0.5731], ["Nb", "1a", 0.9908, 0.3619, 0.0795], ["O", "1a", 0.1114, 0.7092, 0.6653], ["O", "1a", 0.1197, 0.2137, 0.1725], ["O", "1a", 0.1768, 0.9093, 0.1754], ["O", "1a", 0.1741, 0.4081, 0.6724], ["O", "1a", 0.1781, 0.5379, 0.1805], ["O", "1a", 0.1859, 0.032, 0.6698], ["O", "1a", 0.2836, 0.2675, 0.9221], ["O", "1a", 0.3119, 0.6811, 0.9094], ["O", "1a", 0.2986, 0.7824, 0.4217], ["O", "1a", 0.3161, 0.1592, 0.4238], ["O", "1a", 0.3712, 0.4624, 0.4226], ["O", "1a", 0.3654, 0.9529, 0.9194], ["O", "1a", 0.6175, 0.2144, 0.6744], ["O", "1a", 0.6215, 0.718, 0.1745], ["O", "1a", 0.67, 0.9064, 0.6691], ["O", "1a", 0.6774, 0.4064, 0.1778], ["O", "1a", 0.6795, 0.5371, 0.6735], ["O", "1a", 0.6878, 0.0397, 0.1752], ["O", "1a", 0.8057, 0.7894, 0.9265], ["O", "1a", 0.8058, 0.2869, 0.4268], ["O", "1a", 0.8042, 0.1597, 0.9252], ["O", "1a", 0.8092, 0.6597, 0.4202], ["O", "1a", 0.868, 0.9646, 0.4202], ["O", "1a", 0.9029, 0.4663, 0.9209]], "relaxed_in": "r²SCAN", "before_relaxation": {"source": "a calculated one from the Materials Project", "space_group": "P1", "cell": {"a": 5.259, "b": 9.101, "c": 9.886, "alpha": 107.95, "beta": 90.01, "gamma": 90.05}, "sites": [["Li", "1a", 0, 0, 0], ["Li", "1a", 0.0002, 0.2464, 0.7504], ["Li", "1a", 0.4954, 0.7505, 0.7479], ["Li", "1a", 0.4958, 0.9987, 0.5012], ["Li", "1a", 0.4965, 0.2494, 0.2512], ["Li", "1a", 0.9967, 0.713, 0.1489], ["Li", "1a", 0.9986, 0.4972, 0.4955], ["Nb", "1a", 0.4961, 0.1113, 0.831], ["Nb", "1a", 0.4956, 0.3597, 0.582], ["Nb", "1a", 0.4975, 0.6119, 0.333], ["Nb", "1a", 0.4974, 0.8607, 0.0851], ["Nb", "1a", 0.9932, 0.6086, 0.8262], ["Nb", "1a", 0.9956, 0.1078, 0.335], ["Nb", "1a", 0.9964, 0.8581, 0.5795], ["Nb", "1a", 0.9985, 0.3598, 0.0875], ["O", "1a", 0.1217, 0.72, 0.6786], ["O", "1a", 0.1242, 0.2196, 0.181], ["O", "1a", 0.1761, 0.9157, 0.1782], ["O", "1a", 0.1774, 0.4148, 0.6772], ["O", "1a", 0.1876, 0.5396, 0.1863], ["O", "1a", 0.1939, 0.0367, 0.6782], ["O", "1a", 0.2865, 0.2752, 0.9282], ["O", "1a", 0.303, 0.6816, 0.9289], ["O", "1a", 0.3083, 0.7897, 0.4351], ["O", "1a", 0.3154, 0.1655, 0.4301], ["O", "1a", 0.3751, 0.4705, 0.43], ["O", "1a", 0.3789, 0.9703, 0.9303], ["O", "1a", 0.6197, 0.2228, 0.6805], ["O", "1a", 0.6202, 0.7264, 0.1847], ["O", "1a", 0.6832, 0.9154, 0.6816], ["O", "1a", 0.6866, 0.415, 0.1881], ["O", "1a", 0.6884, 0.5403, 0.6808], ["O", "1a", 0.6911, 0.0409, 0.1809], ["O", "1a", 0.7999, 0.7855, 0.9344], ["O", "1a", 0.8027, 0.2882, 0.4309], ["O", "1a", 0.8089, 0.1702, 0.933], ["O", "1a", 0.8091, 0.6659, 0.4365], ["O", "1a", 0.8722, 0.977, 0.4364], ["O", "1a", 0.9091, 0.4769, 0.9351]]}}, "notes_on_the_results": {"notes": ["DFT reaches this structure both by itself and after a learned potential has taken the relaxation's first steps. No distortion of lower symmetry was looked for, except any that an order of spins or orbitals brings, so the crystal may be unstable against one.", "The lowest orders that were compared lie within 1 meV per magnetic atom of each other, so in this method the crystal would order only below about 10 K, if at all, unless other pairs of spins couple more strongly.", "The crystal's relaxation moved far from the starting structure.", "Through its 6 O, each Li shares a face with 1 Nb, edges with 3 Nb, and corners with 4 to 6 Li (Li–O–Li 117 to 125°) and 3 Nb. Through its 6 O, each Nb shares a face with 0 to 1 Li, edges with 1 to 3 Li, and corners with 1 to 3 Li and 6 Nb (Nb–O–Nb 135 to 154°).", "The magnetic order is undecided, since the lowest states are too close to rank with confidence.", "Whether the band gap is direct is left open, since the calculated cell is nearly 4 copies of a smaller one, whose bands it folds together."]}, "run_times": {"relaxation_and_ground_state": ["The learned potential PET-MAD, first guess at the structure, which DFT may not use (39 atoms): 23 s on 4 vCPUs (AMD EPYC).", "r²SCAN single point, 17 runs: from 13 s (39 atoms, 16 k-points, spin-polarised, light settings) to 3.4 min (78 atoms, 48 k-points, spin-polarised) on 16 vCPUs (AMD EPYC), summing to 14 min.", "r²SCAN single point (39 atoms, 16 k-points, light settings): 22 s on 4 vCPUs (AMD EPYC).", "r²SCAN relaxation, 4 runs (39 atoms): from 56 s (24 k-points, 8 steps) to 6.4 min (96 k-points, spin-polarised, 18 steps) on 16 vCPUs (AMD EPYC), summing to 10 min.", "r²SCAN single point with band energies, 3 runs (39 atoms, 96 k-points, spin-polarised): from 81 s (bands at 15 k-points) to 3.1 min (bands at 184 k-points) on 16 vCPUs (AMD EPYC), summing to 7.1 min.", "Together these used 8.4 vCPU-hours."]}}